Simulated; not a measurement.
{"formula": "PdZn4", "space_group": "Cmmm", "property": "Bader charges", "method": {"name": "r²SCAN, with Bader's analysis of the density", "program": "our DFT code", "known_error": "In our tests on over 100 crystals, our DFT code's and VASP's mean charges of an element differed by 0.01 e in the median, and by about 0.3 e at most, in perchlorates, where our DFT code's match a calculation with all the electrons."}, "notes": ["Sites are numbered by element in the order of the structure's list, and are given only where an element's atoms differ by 0.05 e or more.", "A Bader charge is not an oxidation state: in a salt it's usually smaller, and in an alloy it also counts how the atoms share the space.", "Our own script averages the atoms' charges, and gives any maximum of the density on a bond between two like atoms of a non-metal or metalloid to those atoms.", "Electrons between the atoms, as in an electride, count as an atom's unless the density has a maximum there."], "values": {"mean_charges_e": {"Pd": -0.54, "Zn": 0.13}, "charges_of_unlike_sites_e": {"Zn1": -0.01, "Zn2": 0.28}, "mean_basin_volumes_Å3": {"Pd": 17.1, "Zn": 13.5}}, "structure": {"cell": {"a": 3.966, "b": 13.104, "c": 2.739}, "sites": [["Pd", "2a", 0, 0, 0], ["Zn", "4i", 0, 0.1943, 0], ["Zn", "4j", 0, 0.398, 0.5]], "relaxed_in": "r²SCAN", "starting_structure": "a calculated one from the Alexandria database"}, "ground_state": {"method": "r²SCAN", "program": "our DFT code", "energy_above_hull_meV_per_atom": 105, "magnetic_order": "none"}, "run_times": {"this_property": ["Our DFT code, r²SCAN single point with Bader charges (5 atoms, 1,296 k-points): 30 s on 4 vCPUs (Intel Xeon)."]}}